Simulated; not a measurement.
{"formula": "Bi12SiO20", "space_group": "I23", "property": "point defect", "of": {"defect": "Cl on O's site", "site": ["O", "8c", 0.1972, 0.1972, 0.1972]}, "method": {"name": "HSE06 supercell at one k-point, with the atoms held where r²SCAN left them after a search in PBEsol, and corrected for its size", "program": "VASP 6.6.1, with our DFT code for the band gap and the permittivities, and pydefect 0.10.1 for the correction", "known_error": "Twenty donors' levels were 0.13 eV from measured ones on average, but the eight deeper than 0.1 eV were 0.3 off and the worst 1.2."}, "notes": ["Only the nearest neighbours are listed, so longer bonds may be left out.", "In such a compound of Bi, HSE06's gap may be too wide as well as too narrow, and the levels' depths err with it.", "The remaining notes are on the crystal's structure and ground state.", "With spin–orbit coupling a gap in r²SCAN is usually too narrow, so it needn't be nearer the real one than the gap without."], "caution": "Some of these results are doubtful; see the notes after them.", "values": {"host_band_gap_eV": 3.61, "stable_charges": [1, 0], "further_charges_may_be_stable": true, "transition_levels": [{"charges": "+1/0", "above_valence_band_eV": null, "below_conduction_band_eV": null}]}, "structure": {"cell": {"a": 10.147}, "sites": [["Bi", "24f", 0.0162, 0.1759, 0.3178], ["Si", "2a", 0, 0, 0], ["O", "8c", 0.1972, 0.1972, 0.1972], ["O", "8c", 0.4061, 0.4061, 0.4061], ["O", "24f", 0.0136, 0.3667, 0.7503]], "relaxed_in": "r²SCAN", "starting_structure": "a measured one from the Crystallography Open Database"}, "ground_state": {"method": "r²SCAN", "program": "our DFT code", "energy_above_hull_meV_per_atom": 0, "magnetic_order": "none"}, "notes_on_the_results": {"notes": ["Charges from +1 to −1 were calculated, in a supercell of 66 atoms whose images lie 10.1 Å apart. There, at one mean-value k-point, away from Γ, VASP relaxed ten defect structures with PBEsol, and then, with r²SCAN, the best at each charge that the defect held. A relaxation stops, often at its first step in the second functional, once it is predicted to gain under 4 meV more in the first or 8 meV in the second, and that gain is counted. One that runs out of steps may have up to 50 meV left. The size correction (after Kumagai and Oba) uses a static permittivity of 42. Of three sites it is on the one that is lowest at a charge of +1, by 0.32 and 0.81 eV in PBEsol. Its other charges were started only there, and on another site its levels may differ.", "VASP then ran HSE06 on two of the defect's structures and on the perfect cell, with the atoms held. Those are the states that were stable in r²SCAN or might become so, and the hybrid hasn't tested any other charge. The valence-band top is the perfect cell's highest level, moved by r²SCAN's step from its k-point to the true top, and the gap of 3.6 eV is HSE06's by our DFT code. These values leave out spin–orbit coupling, which narrows the ground state's gap by 0.35 eV.", "A carrier is widely spread in the hybrid. In so small a cell its exchange with itself and the size correction then make its level too deep, so that isn't settled.", "As the Fermi level rises through the gap, the defect's charge goes from +1 to 0. (+1/0) isn't settled, and came out 3.54 eV above the valence-band top and 0.06 eV below the conduction-band bottom. No negative state was found to be stable in the gap (but no starting structure put a second electron into the first one's distortion).", "Counting from the valence-band top, the study from r²SCAN's energies, in the same gap, has (+1/0) at 3.37 eV. That study's energy at a charge of 0 isn't plain r²SCAN's, whose self-interaction tends to spread a carrier. The trapped electron's energy is taken from its orbital, as calculated in the same structure without that carrier. Not all of that study's levels are settled.", "At a charge of +1, it has 6 Bi at 2.78 to 3.19 Å and 7 O at 2.96 to 3.26 Å, where O had 3 Bi at 2.22 Å and 6 O at 2.80 to 3.05 Å, and lies 0.3 Å off the site. At a charge of 0, with one unpaired electron and 36% of the atoms' spin on one Bi, it has 6 Bi at 2.77 to 3.23 Å and 7 O at 2.91 to 3.33 Å, where O had 3 Bi at 2.22 Å and 6 O at 2.80 to 3.05 Å.", "At a charge of 0 a carrier has a wide orbital, which in so small a cell gains up to 0.13 eV too much by exchange with itself, so it may be bound that much less.", "At a charge of −1 the extra electrons spread widely from each of the search's usual starting structures that settled in PBEsol, whose conduction band lies too low. So four distorted starting structures were relaxed again at a k-point where that band lies 0.48 eV higher. The lowest structure that kept those electrons localised gave no such state back at the usual k-point, with its atoms held. A DX centre isn't ruled out.", "The remaining notes are on the crystal's structure and ground state.", "The ground state's band edges weren't searched for again with spin–orbit coupling, so its gap with that may be too wide.", "Without spin–orbit coupling, a wide gap in r²SCAN of an oxide of Bi is typically within about 10% of the measured edge of absorption."]}, "run_times": {"this_property": ["Our DFT code, r²SCAN single point (33 atoms, 5×5×5 k-mesh): 23 s on 16 vCPUs (AMD EPYC).", "Our DFT code, HSE06 single point with band energies (33 atoms, 3×3×3 k-mesh, bands at 2 k-points): 2.2 min on 16 vCPUs (AMD EPYC).", "Our DFT code, r²SCAN single point with band energies (33 atoms, 32 k-points, bands at 4 k-points): 27 s on 4 vCPUs (AMD EPYC).", "Our DFT code, r²SCAN DFPT Γ-point phonons, permittivity and Born charges with their ground state (33 atoms, 3×3×3 k-mesh, further k-points of its own for the field's response): 2.7 min on 16 vCPUs (AMD EPYC).", "pydefect, finite-size charge corrections, 14 runs: 2 to 4 s each on 4 vCPUs, summing to 34 s.", "Its runs, timed or not, include those on the perfect crystal, and the semilocal search for the defect's structures."]}}